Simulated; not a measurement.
{"series": "The residual resistivity of Ru (hcp) with Ti on sites of Ru", "what_changes": "their number", "about": "These values are gathered from the members' own records, and the series may have further members that aren't given here. A pair of members is compared in the methods that have both. The methods disagree on it if two put it in opposite orders, each by more than any stated margin, and it's otherwise too close to tell if one is within that margin. Signs are counted likewise. A percentage is null where the mean size is within the margin. Agreement between methods doesn't show that they're right.", "quantities": [{"quantity": "the residual resistivity, in µΩ·cm", "methods_and_checks": ["The Kubo–Greenwood formula on plane-wave DFT in VASP, with our own extrapolation from an added scattering rate η to none, in three random supercells of about 200 sites, with their atoms at rest after relaxations by a learned potential and then PBEsol. The cells' scatter leaves a value unsure by several per cent or more, in all the methods alike, so close members' order is unsure. We didn't calculate whether a crystal would hold so much disorder. We compared about 680 of our results with about 3 defects for each 100 sites, in PBEsol, with the dilute limit by another method and program, which they needn't match exactly. In hosts with ample carriers, about 530 defects with no spin gave a median of 0.99 times that limit, with four fifths between 0.78 and 1.22 times, and all between 0.3 and 2.5. Another 70 weak scatterers, whose limit is under 5 µΩ·cm, gave 0.8 to 2.3 times, and 34 that were run with spin 0.2 to 1.9. In semimetals and other hosts with few carriers, 46 gave 0.1 to 3.3 times. That leaves out the cases that we call unresolved and ten whose guests lay in another place, and no larger amount was compared. The functionals share these errors, so their spread is no bound on them. This method narrowly passed its lab check on crystals. r²SCAN (or PBEsol, for three with moments) was off by a factor of 1.32 on average, where our limit for passing is 1.35, against the measured residual resistivities of 21 crystals with 2 to 26% of vacancies or solutes. It gave 0.6 to 1.3 times the measured value, but 3.5 times for one nitride whose perfect crystal is unstable. It put in the right order all ten pairs that differ only in amount, and whose measured values differ by over 20%. None had interstitials or exchanged atoms, and none was of NiAl, TiN, Ru, Mo, Rh or Ir."], "members": [{"member": "3.1 for each 100 of all its sites", "r²SCAN": 11.4, "PBEsol": 11.2, "LDA": 11.0}, {"member": "6.2 for each 100 of all its sites", "r²SCAN": 24.3, "PBEsol": 24.0, "LDA": 23.6}, {"member": "12.0 for each 100 of all its sites", "r²SCAN": 45.9, "PBEsol": 45.1, "LDA": 45.1}], "agreement": {"margin": 2.0, "all methods": {"on_each_member's_sign": {"agree": 3, "disagree": 0}, "on_each_pair's_order": {"agree": 3, "disagree": 0}}, "PBEsol against r²SCAN": {"on_each_member's_sign": {"agree": 3, "disagree": 0}, "on_each_pair's_order": {"agree": 3, "disagree": 0}, "mean_difference": -0.433, "mean_absolute_difference_as_percent_of_the_mean_size": 1.6, "mean_absolute_difference_in_changes_between_members_as_percent_of_their_mean_size": 1.7}, "LDA against r²SCAN": {"on_each_member's_sign": {"agree": 3, "disagree": 0}, "on_each_pair's_order": {"agree": 3, "disagree": 0}, "mean_difference": -0.633, "mean_absolute_difference_as_percent_of_the_mean_size": 2.3, "mean_absolute_difference_in_changes_between_members_as_percent_of_their_mean_size": 1.2}}}]}